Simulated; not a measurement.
{"formula": "Ag4ZnAl7", "space_group": "P-3m1", "property": "plasma frequency and Fermi velocity", "method": {"name": "r²SCAN", "program": "The DFT code and BoltzTraP2 26.3.1", "known_error": "In our tests on 28 metals, its plasma frequencies missed the measured ones by 13% in the median and were mostly too high, most of all in the magnets Fe and FeSn, at 1.7 and 2.6 times the measured."}, "notes": ["BoltzTraP2 interpolated the bands from 14105 irreducible k-points. The sums over the Fermi surface are at 300 K, without spin–orbit coupling. The plasma frequency is Drude's, unscreened. All electrons are taken to have one mean free path λ, which isn't calculated. Correlations that make electrons heavier are left out."], "values": {"plasma_frequency_eV": 6.43, "rms_fermi_velocity_1e5_m_per_s": 9.96, "resistivity_times_mean_free_path_1e-16_ohm_m2": 12.8, "lowest_plasma_frequency_eV": 4.62, "highest_plasma_frequency_eV": 7.16, "resistivity_times_mean_free_path_along_best_axis_1e-16_ohm_m2": 10.7, "resistivity_times_mean_free_path_along_worst_axis_1e-16_ohm_m2": 21.2}, "structure": {"cell": {"a": 2.941, "c": 26.033}, "sites": [["Ag", "2d", "1/3", "2/3", 0.1641], ["Ag", "2d", "1/3", "2/3", 0.4156], ["Zn", "1a", 0, 0, 0], ["Al", "1b", 0, 0, 0.5], ["Al", "2c", 0, 0, 0.2476], ["Al", "2d", "1/3", "2/3", 0.6682], ["Al", "2d", "1/3", "2/3", 0.9197]], "relaxed_in": "r²SCAN", "starting_structure": "a calculated one from the Alexandria database"}, "ground_state": {"method": "r²SCAN", "program": "dft", "energy_above_hull_meV_per_atom": 17, "magnetic_order": "none"}, "notes_on_the_results": {"notes": ["The plasma frequency is 7.16 eV in the ab plane and 4.62 along c, with a root mean square of 6.43. On their own k-mesh, these sums have 0.26 states per eV and atom at the Fermi level.", "The resistivity times λ is 10.7 × 10⁻¹⁶ Ω m² in the ab plane and 21.2 along c, with a harmonic mean of 12.8."]}, "run_times": {"this_property": ["r²SCAN single point with band energies, 35 runs (12 atoms, 338 k-points): from 7 s (bands at 60 k-points) to 43 s (bands at 913 k-points) on 16 vCPUs, summing to 13 min.", "BoltzTraP2, band interpolation and Boltzmann transport, 5 runs (12 atoms): from 16 s (9 bands, 368 irreducible k-points) to 35 s (9 bands, 2,114 irreducible k-points) on 4 vCPUs (AMD EPYC), summing to 1.9 min.", "BoltzTraP2, band interpolation and Boltzmann transport, 2 runs (12 atoms, 9 bands): 3.0 min (6,389 irreducible k-points) and 14 min (14,105 irreducible k-points) on 32 vCPUs.", "Together these used 13 vCPU-hours."]}}